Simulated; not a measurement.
{"capacitor": "A film of tetragonal (P4mm) KNbO₃ (001), 16 cation planes thick, ending in NbO₂ below and KO above, at the polar bulk's lattice, between Ir-ended IrAl(001) electrodes", "model": "It's a periodic stack at 0 K, which starts as one domain with abrupt, coherent interfaces, though the search may move their outermost anions. One slab of the electrode joins the film's top to the next image's bottom, which shorts the capacitor. The cell's area is 15.8 Å², each plane has 1 of the film's cations, and the electrodes are strained onto it. All but three planes at each face of the film move sideways as one, so in its middle the octahedra can't tilt, nor the film polarise in its plane. Each electrode is centred on the fourfold axis of a simple perovskite's cell, and the stack is held to whatever symmetry it has.", "method": "Plane-wave PAW DFT in VASP 6.6.1 at 520 eV, with 9 irreducible k-points, Gaussian smearing of 0.15 eV and no spin. For each face the learned potential PET-MAD proposed structures, from the registries that keep a simple perovskite's fourfold axis, at one orientation of the electrode. The whole stack's atoms and its third cell vector were then relaxed in r²SCAN+rVV10, with PET-MAD proposing the steps. Every other method is a single point on that structure. A barrier is the distance from the Fermi level to the film's band edge, extrapolated to its outermost cations along the straight line of the electrostatic potential at its middle's atoms, whose slope is the field. In a polar (001) fluorite that line is fitted with a tail from each face, which falls to 31% a plane, so its field is the one that the middle would have without the faces' distortions. r²SCAN+rVV10's edges are those of a crystal that repeats the film's middle, on a Γ-centred mesh and without spin–orbit coupling. Each other method's edges are those, moved by its difference from r²SCAN+rVV10 in the bulk. r²SCAN+rVV10, PBEsol, LDA and RPBE, whose gaps are too small, are each self-consistent in the whole stack, as is TASK, whose gap is wider. The values with HSE06's edges keep r²SCAN+rVV10's potential and Fermi level in the stack. The polarisation is the Berry phase of the crystal that repeats the middle, and the displacement field adds the electrons' response to the film's field, by PBEsol's optical permittivity. A layer's offset is null where it lacks a fifth or more of the bulk's anions. A contact is a pair within 1.2 times the sum of its covalent radii, and isn't a bond where anions lie between two metals.", "known_errors": "These ideal interfaces miss our marks against measured ones, which are rough, oxidised and full of defects. Our 52 barriers with HSE06's edges are a mean of 0.6 eV (28%) off, counting three that we couldn't calculate as wholly wrong, and their changes between electrodes 0.47 eV (94%), with 71% of signs right. In GaN the Fermi level always came out too near the valence band, by up to 1.2 eV. In our own tests, HSE06 in the whole stack differed from its edges alone by a mean of 0.15 eV, and by up to 0.7 (25%). An electrode twice as thick moved two stacks' barriers by up to 0.07 eV (3%), and Quantum ESPRESSO matched VASP's PBEsol barriers to a mean of 0.01 eV (under 1%). The barriers' changes on switching also miss our mark. Eight are a mean of 0.7 eV (130%) from measured ones, which is worse than guessing no change. SrRuO₃'s screening length on BaTiO₃ is 2.1 and 3.4 times two measured ones. An electrode twice as thick moved two stacks' changes by 0.05 eV (14 and 10%). Faces of nearly the same energy can have very different barriers, and the search can miss a lower one. Between HfO₂, Hf₀.₅Zr₀.₅O₂ and ZrO₂ on one electrode, beyond the usual shift between those films, 30% of the barriers differed by over 0.25 eV (14% of their mean), and the worst by 2.5 eV, which can reverse the change on switching. So such a difference may come from the face that was found, and not from the film or electrode.", "numerical_checks": {"polarised_upwards": "The relaxation took 6 DFT points, and left a largest force of 0.033 eV/Å. A single point with spin ended with moments of up to 0.32 µB, on Ir, and an energy 0.033 eV a cell lower. A finer k-mesh moves PBEsol's barriers by up to 0.162 eV (10.5% of its gap), and the voltage across the film from -0.369 to -0.231 V (by 38%). Spin moves r²SCAN+rVV10's barriers by up to 0.023 eV (1.2% of its gap), and the voltage across the film from -0.434 to -0.473 V (by 9%).", "polarised_downwards": "The relaxation took 9 DFT points, and left a largest force of 0.019 eV/Å. A single point with spin ended with moments of up to 0.33 µB, on Ir, and an energy 0.036 eV a cell lower. A finer k-mesh moves PBEsol's barriers by up to 0.165 eV (10.6% of its gap), and the voltage across the film from -0.366 to -0.214 V (by 41%). Spin moves r²SCAN+rVV10's barriers by up to 0.015 eV (0.8% of its gap), and the voltage across the film from -0.426 to -0.403 V (by 5%)."}, "doubts": ["The electrode is strained by up to 6.1%.", "Some of these results are doubtful; see the notes after them."], "the_film's_bulk": {"lattice": "stress-free", "atoms_in_its_cell": 5, "that_cell's_r²SCAN+rVV10_edges_A": [3.97, 3.97, 4.063], "angles_deg": [90.0, 90.0, 90.0], "gaps_eV": {"r²SCAN+rVV10": 1.98, "PBEsol": 1.55, "LDA": 1.53, "RPBE": 1.64, "TASK": 2.44, "HSE06": 2.91}, "the_polar_phase's_r²SCAN+rVV10_polarisation_across_the_film_uC_per_cm2": 37.8, "its_PBEsol_optical_permittivity": 5.02}, "the_electrodes": {"crystal": "CsCl-type IrAl", "face": "Ir-ended IrAl(001)", "r²SCAN+rVV10_bulk_a_b_c_A": [2.99, 2.99, 2.99], "principal_strains_to_fit_the_film_percent": [-6.1, -6.1], "atomic_planes": 7, "atoms_in_its_first_plane": {"Ir": 2}}, "polarised_upwards": {"outcome": "It stays polar, with 88% of the bulk's polarisation across its middle.", "between_the_outermost_cation_planes_A": 29.97, "r²SCAN+rVV10_in_the_middle": {"upward_polarisation_of_its_structure_at_no_field_uC_per_cm2": 33.3, "upward_displacement_field_uC_per_cm2": 32.6, "strain_across_the_film_percent": -0.4}, "r²SCAN+rVV10_cation_planes_from_the_bottom": {"height_A": [0.0, 2.02, 4.06, 6.03, 8.11, 10.07, 12.16, 14.12, 16.2, 18.16, 20.25, 22.21, 24.29, 26.23, 28.34, 29.97], "cations'_offset_above_their_layer's_anions_A": [0.02, 0.13, 0.14, 0.09, 0.14, 0.09, 0.14, 0.09, 0.14, 0.09, 0.14, 0.08, 0.14, 0.06, 0.15, -0.27], "that_offset_in_the_bulk_A": [0.16, 0.11, 0.16, 0.11, 0.16, 0.11, 0.16, 0.11, 0.16, 0.11, 0.16, 0.11, 0.16, 0.11, 0.16, 0.11], "states_at_the_Fermi_level_per_eV_and_cation": [0.34, 0.0052, 0.024, 0.00047, 0.0036, 6.6e-05, 0.0017, 5.8e-05, 0.0049, 0.00019, 0.019, 0.00063, 0.065, 0.0031, 0.4, 0.15], "cations'_mean_Bader_charge_e": [2.59, 0.84, 2.85, 0.83, 2.85, 0.83, 2.85, 0.83, 2.85, 0.83, 2.85, 0.83, 2.85, 0.83, 2.78, 0.78]}, "r²SCAN+rVV10_interfaces": {"bottom": {"outermost_cations_to_the_electrode's_first_plane_A": 2.12, "that_plane's_buckling_A": 0.01, "outermost_non-metals'_heights_beyond_those_cations_A": {"O": [0.02, 0.03]}, "contacts_from_the_film_to_the_electrode": [{"pair": "O–Ir", "per_nm2": 12.7, "shortest_and_mean_A": [2.1, 2.1]}, {"pair": "Nb–Ir", "per_nm2": 25.4, "shortest_and_mean_A": [2.9, 2.91]}], "Bader_charge_of_the_electrode's_nearer_half_e_per_nm2": 0.57, "outermost_non-metals'_mean_Bader_charges_e": {"O": -1.15}, "search": "Of 4 structures relaxed on PET-MAD, no other was distinct and low enough to try in DFT."}, "top": {"outermost_cations_to_the_electrode's_first_plane_A": 2.56, "that_plane's_buckling_A": 0.22, "outermost_non-metals'_heights_beyond_those_cations_A": {"O": [0.27]}, "contacts_from_the_film_to_the_electrode": [{"pair": "O–Ir", "per_nm2": 6.3, "shortest_and_mean_A": [2.18, 2.18]}, {"pair": "K–Ir", "per_nm2": 31.7, "shortest_and_mean_A": [2.67, 3.51]}], "Bader_charge_of_the_electrode's_nearer_half_e_per_nm2": 0.31, "outermost_non-metals'_mean_Bader_charges_e": {"O": -1.12}, "search": "Of 4 structures relaxed on PET-MAD, no other was distinct and low enough to try in DFT."}}, "r²SCAN+rVV10_structure": {"formula": "Nb8O24K8Ir8Al6", "cell_A": [[3.97, 0.0, 0.0], [0.0, 3.97, 0.0], [0.0, 1.985, 43.987]], "atoms_x_y_z_A": "Ir 1.98 0.00 -5.19; Ir 0.00 1.98 -5.17; Al 1.98 1.98 -3.61; Al 0.00 0.00 -3.57; Ir 1.98 0.00 -2.13; Ir 0.00 1.98 -2.12; O 1.98 0.00 -0.03; O 0.00 1.98 -0.02; Nb 1.98 1.98 0.00; O 1.98 1.98 1.90; K 0.00 0.00 2.02; O 1.98 0.00 3.93; O 0.00 1.98 3.93; Nb 1.98 1.98 4.06; O 1.98 1.98 5.94; K 0.00 0.00 6.03; O 1.98 0.00 7.97; O 0.00 1.98 7.97; Nb 1.98 1.98 8.11; O 1.98 1.98 9.98; K 0.00 0.00 10.07; O 1.98 0.00 12.02; O 0.00 1.98 12.02; Nb 1.98 1.98 12.16; O 1.98 1.98 14.03; K 0.00 0.00 14.12; O 1.98 0.00 16.06; O 0.00 1.98 16.06; Nb 1.98 1.98 16.20; O 1.98 1.98 18.08; K 0.00 0.00 18.16; O 1.98 0.00 20.11; O 0.00 1.98 20.11; Nb 1.98 1.98 20.25; O 1.98 1.98 22.12; K 0.00 0.00 22.21; O 1.98 0.00 24.16; O 0.00 1.98 24.16; Nb 1.98 1.98 24.29; O 1.98 1.98 26.17; K 0.00 0.00 26.23; O 0.00 1.98 28.18; O 1.98 0.00 28.19; Nb 1.98 1.98 28.34; K 0.00 0.00 29.97; O 1.98 1.98 30.23; Ir 1.98 1.98 32.42; Ir 0.00 0.00 32.63; Al 1.98 0.00 34.01; Al 0.00 1.98 34.01; Ir 1.98 1.98 35.62; Ir 0.00 0.00 35.66; Al 1.98 0.00 37.21; Al 0.00 1.98 37.21"}}, "polarised_downwards": {"outcome": "Its polarisation reversed.", "between_the_outermost_cation_planes_A": 29.99, "r²SCAN+rVV10_in_the_middle": {"upward_polarisation_of_its_structure_at_no_field_uC_per_cm2": 33.4, "upward_displacement_field_uC_per_cm2": 32.8, "strain_across_the_film_percent": -0.4}, "r²SCAN+rVV10_cation_planes_from_the_bottom": {"height_A": [0.0, 2.02, 4.06, 6.03, 8.11, 10.07, 12.16, 14.12, 16.21, 18.17, 20.26, 22.21, 24.3, 26.24, 28.35, 29.99], "cations'_offset_above_their_layer's_anions_A": [0.02, 0.13, 0.14, 0.09, 0.14, 0.09, 0.14, 0.09, 0.14, 0.09, 0.14, 0.08, 0.14, 0.06, 0.16, -0.26], "that_offset_in_the_bulk_A": [-0.16, -0.11, -0.16, -0.11, -0.16, -0.11, -0.16, -0.11, -0.16, -0.11, -0.16, -0.11, -0.16, -0.11, -0.16, -0.11], "states_at_the_Fermi_level_per_eV_and_cation": [0.34, 0.0051, 0.023, 0.00045, 0.0032, 5.7e-05, 0.0012, 4.1e-05, 0.0033, 0.00013, 0.013, 0.00043, 0.044, 0.0028, 0.38, 0.15], "cations'_mean_Bader_charge_e": [2.58, 0.83, 2.85, 0.83, 2.85, 0.83, 2.85, 0.83, 2.85, 0.83, 2.85, 0.83, 2.85, 0.83, 2.79, 0.78]}, "r²SCAN+rVV10_interfaces": {"bottom": {"outermost_cations_to_the_electrode's_first_plane_A": 2.12, "that_plane's_buckling_A": 0.01, "outermost_non-metals'_heights_beyond_those_cations_A": {"O": [0.02, 0.03]}, "contacts_from_the_film_to_the_electrode": [{"pair": "O–Ir", "per_nm2": 12.7, "shortest_and_mean_A": [2.1, 2.1]}, {"pair": "Nb–Ir", "per_nm2": 25.4, "shortest_and_mean_A": [2.9, 2.9]}], "Bader_charge_of_the_electrode's_nearer_half_e_per_nm2": 0.6, "outermost_non-metals'_mean_Bader_charges_e": {"O": -1.15}, "search": "Of 4 structures relaxed on PET-MAD, no other was distinct and low enough to try in DFT."}, "top": {"outermost_cations_to_the_electrode's_first_plane_A": 2.56, "that_plane's_buckling_A": 0.22, "outermost_non-metals'_heights_beyond_those_cations_A": {"O": [0.26]}, "contacts_from_the_film_to_the_electrode": [{"pair": "O–Ir", "per_nm2": 6.3, "shortest_and_mean_A": [2.2, 2.2]}, {"pair": "K–Ir", "per_nm2": 31.7, "shortest_and_mean_A": [2.67, 3.52]}], "Bader_charge_of_the_electrode's_nearer_half_e_per_nm2": 0.25, "outermost_non-metals'_mean_Bader_charges_e": {"O": -1.12}, "search": "Of 4 structures relaxed on PET-MAD, no other was distinct and low enough to try in DFT."}}, "r²SCAN+rVV10_structure": {"formula": "K8O24Nb8Ir8Al6", "cell_A": [[3.97, 0.0, 0.0], [0.0, 3.97, 0.0], [0.0, 1.985, 44.017]], "atoms_x_y_z_A": "Al 1.98 1.98 -6.78; Al 0.00 0.00 -6.77; Ir 1.98 0.00 -5.18; Ir 0.00 1.98 -5.17; Al 1.98 1.98 -3.61; Al 0.00 0.00 -3.57; Ir 0.00 1.98 -2.12; Ir 1.98 0.00 -2.12; O 1.98 0.00 -0.03; O 0.00 1.98 -0.02; Nb 1.98 1.98 0.00; O 1.98 1.98 1.90; K 0.00 0.00 2.02; O 1.98 0.00 3.93; O 0.00 1.98 3.93; Nb 1.98 1.98 4.06; O 1.98 1.98 5.94; K 0.00 0.00 6.03; O 1.98 0.00 7.97; O 0.00 1.98 7.97; Nb 1.98 1.98 8.11; O 1.98 1.98 9.98; K 0.00 0.00 10.07; O 1.98 0.00 12.02; O 0.00 1.98 12.02; Nb 1.98 1.98 12.16; O 1.98 1.98 14.03; K 0.00 0.00 14.12; O 1.98 0.00 16.07; O 0.00 1.98 16.07; Nb 1.98 1.98 16.21; O 1.98 1.98 18.08; K 0.00 0.00 18.17; O 1.98 0.00 20.12; O 0.00 1.98 20.12; Nb 1.98 1.98 20.26; O 1.98 1.98 22.13; K 0.00 0.00 22.21; O 0.00 1.98 24.16; O 1.98 0.00 24.17; Nb 1.98 1.98 24.30; O 1.98 1.98 26.18; K 0.00 0.00 26.24; O 1.98 0.00 28.20; O 0.00 1.98 28.20; Nb 1.98 1.98 28.35; K 0.00 0.00 29.99; O 1.98 1.98 30.24; Ir 1.98 1.98 32.44; Ir 0.00 0.00 32.66; Al 1.98 0.00 34.04; Al 0.00 1.98 34.04; Ir 1.98 1.98 35.65; Ir 0.00 0.00 35.69"}}, "notes_on_the_results": {"doubts": ["With the film polarised upwards, a finer k-mesh moves PBEsol's barriers by up to 0.162 eV (10.5% of its gap), and the voltage across the film from -0.369 to -0.231 V (by 38%).", "With the film polarised upwards, in r²SCAN+rVV10 a band edge at a face is past the Fermi level, so carriers have spilled into the film. ", "With the film polarised downwards, it didn't keep its starting state throughout. Its polarisation reversed.", "With the film polarised downwards, a finer k-mesh moves PBEsol's barriers by up to 0.165 eV (10.6% of its gap), and the voltage across the film from -0.366 to -0.214 V (by 41%).", "With the film polarised downwards, in r²SCAN+rVV10 a band edge at a face is past the Fermi level, so carriers have spilled into the film. "]}, "run_times": ["r²SCAN+rVV10 relaxation of the film's bulk crystal in VASP (5 atoms): 540 s on 32 vCPUs (AMD EPYC).", "r²SCAN+rVV10, PBEsol, LDA, RPBE, TASK band edges of the film's bulk crystal in VASP (5 atoms): 44 s on 32 vCPUs (AMD EPYC).", "HSE06 band edges of the film's bulk crystal in VASP (5 atoms): 736 s on 32 vCPUs (AMD EPYC).", "r²SCAN+rVV10 Berry phases and PBEsol optical permittivity of the film's bulk crystal in VASP (5 atoms): 486 s on 32 vCPUs (AMD EPYC).", "r²SCAN+rVV10 relaxation of an electrode's bulk crystal in VASP (2 atoms): 121 s on 16 vCPUs (AMD EPYC).", "search for an interface's structure with the learned potential PET-MAD, 4 runs (31 to 32 atoms): 31 to 116 s each on 8 vCPUs (AMD EPYC).", "first relaxation of a capacitor with the learned potential PET-MAD, 2 runs (54 atoms): 15 s each on 8 vCPUs (AMD EPYC).", "r²SCAN+rVV10 relaxation of a capacitor in VASP, with steps from PET-MAD, 2 runs (54 atoms): 1,542 to 2,180 s each on 32 vCPUs (AMD EPYC).", "r²SCAN+rVV10 single point of a capacitor in VASP, with Bader charges by critic2, 2 runs (54 atoms): 328 to 362 s each on 32 vCPUs (AMD EPYC, Intel Xeon).", "PBEsol, LDA, RPBE single points of a capacitor in VASP, 2 runs (54 atoms): 392 to 409 s each on 32 vCPUs (AMD EPYC, Intel Xeon).", "PBEsol single point of a capacitor in VASP, 2 runs (54 atoms): 312 to 354 s each on 32 vCPUs (AMD EPYC).", "r²SCAN+rVV10 single point of a capacitor with spin in VASP, 2 runs (54 atoms): 837 to 951 s each on 32 vCPUs (AMD EPYC, Intel Xeon).", "TASK single point of a capacitor in VASP, 2 runs (54 atoms): 422 to 498 s each on 32 vCPUs (AMD EPYC).", "r²SCAN+rVV10 band edges and Berry phase of a crystal that repeats the film's middle in VASP, 2 runs (5 atoms): 67 to 74 s each on 32 vCPUs (AMD EPYC, Intel Xeon)."]}